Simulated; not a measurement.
{"formula": "BaZn2Sn2O7", "space_group": "I4/mmm", "property": "orbital make-up of the electronic states", "method": {"name": "r²SCAN, with Löwdin's projections of the states", "program": "our DFT code", "known_error": "In our tests on 61 crystals, our DFT code and VASP agreed within 0.05 eV on a centre and 1 point on a share nine times in ten, but another choice of orbitals often changes a share by 10 to 60% of itself, and typically moves a centre by 0.1 eV, or by 0.3 for an early metal's d and 0.7 for a metal's p."}, "notes": ["Our DFT code projects the states on free atoms' orbitals, made orthogonal by Löwdin's method, and our own script averages over energy, so counts and shares are approximate.", "A shell's centre is the mean energy of the middle 80% of its filled states, over all its element's atoms, and its marks are the means around their 10% and 90% points. Its count includes its share of the bonds, so a formally empty shell has one too.", "What a shell has below the lowest energy that is counted, as in the 2s bands of N, O and F, is left out, so its count can be short.", "In our tests against measurement (in arXiv:1505.05245 and arXiv:2007.11150), r²SCAN put the d states of Zn and Cd 1.6 to 3.2 eV too high.", "Energies are from the valence-band top, and states are counted down to −12 eV, or −17 for Ba 5p, Zn 3d and Sn 5s. A shell may have gaps between its marks, so its centre is a mean and needn't be a level. Weight in a distant band can pull a mark far out, and the centre too.", "The shares of the highest filled and the lowest empty state are means over any states that are degenerate with them. Those within 0.3 eV can differ, since a flatter band nearby can outweigh that state.", "The empty d shell of Ba is projected on for the shares, and not for the counts.", "The d shell of Ba is wide enough to take in part of the neighbours' states, so its weight in the filled states can be too high.", "These states are calculated without spin–orbit coupling, which would split Ba 5p and Sn 5p.", "The remaining notes are on the crystal's structure and ground state.", "The gap of an oxide of Zn, Cd, In or tetravalent Sn in r²SCAN is often half the real one."], "caution": "Some of these results are doubtful; see the notes after them.", "values": {"filled_shells": {"Ba 5p": {"electrons_per_atom": 5.9, "centre_eV": -10.79, "lower_mark_eV": -11.0, "upper_mark_eV": -9.9}, "Zn 3d": {"electrons_per_atom": 10.0, "centre_eV": -4.57, "lower_mark_eV": -5.7, "upper_mark_eV": -2.7}, "Sn 5s": {"electrons_per_atom": 0.6, "centre_eV": -6.84, "lower_mark_eV": -8.3, "upper_mark_eV": -4.2}, "Sn 5p": {"electrons_per_atom": 0.9, "centre_eV": -4.25, "lower_mark_eV": -6.7, "upper_mark_eV": -2.0}, "O 2p": {"electrons_per_atom": 5.2, "centre_eV": -2.43, "lower_mark_eV": -5.9, "upper_mark_eV": -0.6}}, "shares_within_0.3_eV_of_the_valence_band_top_percent": {"O 2p": 88, "Zn 3d": 10, "Ba 5d": 1, "the rest": 1}, "shares_within_0.3_eV_of_the_conduction_band_bottom_percent": {"Sn 5s": 42, "O 2p": 13, "Sn 5p": 1, "the rest": 45}, "shares_of_the_highest_filled_state_percent": {"O 2p": 99, "the rest": 1}, "shares_of_the_lowest_empty_state_percent": {"Sn 5s": 42, "O 2p": 8, "the rest": 49}}, "structure": {"cell": {"a": 4.156, "c": 17.29}, "sites": [["Ba", "2a", 0, 0, 0], ["Zn", "4d", 0, 0.5, 0.25], ["Sn", "4e", 0, 0, 0.3831], ["O", "2b", 0, 0, 0.5], ["O", "4e", 0, 0, 0.2649], ["O", "8g", 0, 0.5, 0.1212]], "relaxed_in": "r²SCAN", "starting_structure": "a calculated one from the Alexandria database"}, "ground_state": {"method": "r²SCAN", "program": "our DFT code", "energy_above_hull_meV_per_atom": 75, "magnetic_order": "none"}, "notes_on_the_results": {"notes": ["The highest energy at which Ba 5p holds most of the states is −10.61 eV, and the next band begins 1.85 eV above that.", "The rest of the states lies in shells that aren't named, such as most elements' outer s, or in no orbital, as between the atoms. At the conduction-band bottom it is so large that the named shells are a poor description. Most metals' empty p shells aren't projected on, so their neighbours' counts and shares take in part of that weight."]}, "run_times": {"this_property": ["Our DFT code, r²SCAN single point with density of states, 2 runs (12 atoms, 6×6×6 k-mesh, 14×14×14 k-mesh for the density of states): 15 to 18 s each on 16 vCPUs (AMD EPYC).", "Of these, the runs added for the analysis of the shells (methods run: r²SCAN) used 4.8 vCPU-minutes.", "Of these, the runs added for the analysis of the band edges (methods run: r²SCAN) used 4.0 vCPU-minutes.", "A calculation may also rest on runs that weren't added for it."]}}